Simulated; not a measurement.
{"formula": "InSeBr", "space_group": "P2_1/c", "property": "electric field gradients and quadrupole couplings", "method": {"name": "r²SCAN+rVV10", "program": "dft", "known_error": "In our tests on 74 crystals, 83 quadrupole couplings of various elements lay typically 10% from the measured ones, and within 25% four times in five, though small ones can be far off."}, "notes": ["The gradients are for atoms at rest. Vzz is the tensor's principal value of largest size. A coupling is the size of eQVzz/h, for the isotope's tabulated quadrupole moment Q (Stone, IAEA, INDC(NDS)-0833, 2021).", "Spin–orbit coupling is left out, which can move the gradients at and beside In. In our tests it moved some heavy elements' by next to nothing, and Bi's in Bi₂Se₃ by over half.", "The remaining notes are on the crystal's structure and ground state.", "The gap in r²SCAN+rVV10 is typically 20 to 30% too narrow, by our tests."], "caution": "The crystal's structure or ground state is in some doubt; see the notes after the results.", "structure": {"cell": {"a": 6.888, "b": 7.635, "c": 7.028, "beta": 112.71}, "sites": [["In", "4e", -0.0291, 0.1278, 0.2722], ["Se", "4e", 0.2374, 0.6203, 0.9745], ["Br", "4e", 0.2629, 0.1225, 0.0154]], "relaxed_in": "r²SCAN+rVV10", "starting_structure": "a calculated one, made by putting other elements into a structure from the Materials Project or the Crystallography Open Database and relaxing it with the learned potential PET-OMat"}, "values": {"sites": {"In": {"Vzz_1e21_V_per_m2": -15.6, "asymmetry": 0.5, "isotope": "115In", "quadrupole_coupling_size_MHz": 292, "highest_NQR_line_MHz": 47.6}, "Se": {"Vzz_1e21_V_per_m2": -11.2, "asymmetry": 0.6}, "Br": {"Vzz_1e21_V_per_m2": -9.53, "asymmetry": 0.63, "Vzz_axis": "at 85° to its shortest bond (to In)", "isotope": "79Br", "quadrupole_coupling_size_MHz": 71.1, "highest_NQR_line_MHz": 37.8}}}, "ground_state": {"method": "r²SCAN+rVV10", "program": "dft", "energy_above_hull_meV_per_atom": 0, "magnetic_order": "none"}, "notes_on_the_results": {"notes": ["By Löwdin's projections, Br's p orbital along the axis of Vzz holds 1.84 electrons, and the two across it 1.74 each on average. These counts move charge from anions to cations, so they compare only between sites with like neighbours, and to about 0.03 electron. In our tests an imbalance of under 0.2 electron followed the gradient poorly.", "The remaining notes are on the crystal's structure and ground state.", "The crystal's relaxation moved far from the starting structure."]}, "run_times": {"this_property": ["r²SCAN+rVV10 single point with electric field gradients (12 atoms, 120 k-points): 9 s on 16 vCPUs (Intel Xeon).", "r²SCAN+rVV10 single point (12 atoms, 120 k-points): 14 s on 16 vCPUs (Intel Xeon).", "Together these used 6.1 vCPU-minutes."]}}